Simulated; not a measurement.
{"formula": "CdTcCl6", "space_group": "P-31m", "property": "electric field gradients and quadrupole couplings", "method": {"name": "r²SCAN+rVV10", "program": "dft", "known_error": "In our tests on 74 crystals, none a known magnet or with a U, 83 quadrupole couplings lay typically 10% from the measured ones, but small ones can be far off, and in four salts with nearly degenerate d orbitals Fe's Mössbauer splittings were mostly 1.6 to 3 times too large."}, "notes": ["The gradients are for atoms at rest. Vzz is the tensor's principal value of largest size. A coupling is the size of eQVzz/h, for the isotope's tabulated quadrupole moment Q (Stone, IAEA, INDC(NDS)-0833, 2021).", "The gradients are those of the magnetic state, whose order, uneven filling of the orbitals or slight distortion can give a site a gradient or an asymmetry that the structure's symmetry forbids. Where it makes a site's atoms differ, the largest is given. An NQR line leaves out the hyperfine field of that order, which would split it.", "The remaining notes are on the crystal's structure and ground state.", "Without a U, the gap in r²SCAN+rVV10 of a compound with moments on an open d shell can be several times too narrow.", "r²SCAN+rVV10 can choose the wrong magnetic order, or give one to a crystal that really has none."], "caution": "Some of these results are doubtful; see the notes after them.", "values": {"sites": {"Cd": {"Vzz_1e21_V_per_m2": -4.28, "asymmetry": 0.01}, "Tc": {"Vzz_1e21_V_per_m2": 1.18, "asymmetry": 0.03, "isotope": "99Tc", "quadrupole_coupling_size_MHz": 3.7, "highest_NQR_line_MHz": 0.616}, "Cl": {"Vzz_1e21_V_per_m2": 13.1, "asymmetry": 0.93, "Vzz_axis": "towards a neighbouring Tc", "isotope": "35Cl", "quadrupole_coupling_size_MHz": 25.9, "highest_NQR_line_MHz": 14.7}}}, "structure": {"cell": {"a": 6.15, "c": 6.42}, "sites": [["Cd", "1a", 0, 0, 0], ["Tc", "1b", 0, 0, 0.5], ["Cl", "6k", 0.311, 0, 0.2814]], "relaxed_in": "r²SCAN+rVV10", "starting_structure": "a calculated one from the Alexandria database"}, "ground_state": {"method": "r²SCAN+rVV10", "program": "dft", "energy_above_hull_meV_per_atom": 43, "magnetic_order": "antiferromagnetic"}, "notes_on_the_results": {"notes": ["By Löwdin's projections, Cl's p orbital along the axis of Vzz holds 1.65 electrons, and the two across it 1.89 each on average. These counts move charge from anions to cations, so they compare only between sites with like neighbours, and to about 0.03 electron. In our tests such counts followed large changes of a gradient, but not always those of about 10%.", "Where the asymmetry is near 1, Vzz's sign and axis say little.", "The remaining notes are on the crystal's structure and ground state.", "The crystal's relaxation began in space group C2/m with 8 atoms in the primitive cell, and ended within 0.03 Å of the higher symmetry of space group P-31m."]}, "run_times": {"this_property": ["r²SCAN+rVV10 single point with electric field gradients (16 atoms, 96 k-points, spin-polarised): 22 s on 16 vCPUs (AMD EPYC).", "r²SCAN+rVV10 single point (16 atoms, 96 k-points, spin-polarised): 82 s on 16 vCPUs (Intel Xeon).", "Together these used 28 vCPU-minutes."]}}